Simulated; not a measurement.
{"formula": "Hf3Ti2In", "space_group": "Cmmm", "property": "magnetic moments under pressure", "method": {"name": "r²SCAN, from cells of slightly less and more volume with the shape and atoms relaxed, at 0 K", "program": "dft", "known_error": "In our tests of r²SCAN on three strongly magnetic metals, the net moment's fall with pressure was within 12% of the measured one in two of them, but three times too small in YFe₂, and in 29 crystals whose d ln m/d ln V was 1 or more, another meta-GGA found no magnetic order in half, and typically differed by a factor of two in the rest."}, "notes": ["The values leave out spin–orbit coupling.", "The remaining notes are on the crystal's structure and ground state.", "r²SCAN can give a metal moments that are too large, or that the real one lacks, and can choose the wrong order."], "structure": {"cell": {"a": 4.574, "b": 13.833, "c": 3.909}, "sites": [["Hf", "2a", 0, 0, 0], ["Hf", "4i", 0, 0.3292, 0], ["Ti", "4j", 0, 0.1712, 0.5], ["In", "2c", 0.5, 0, 0.5]], "relaxed_in": "r²SCAN", "starting_structure": "a calculated one from the Alexandria database"}, "values": {"log_moment_slope_with_log_volume": 1.83, "hydrostatic_bulk_modulus_GPa": 104}, "ground_state": {"method": "r²SCAN", "program": "dft", "energy_above_hull_meV_per_atom": 31, "magnetic_order": "antiferromagnetic"}, "notes_on_the_results": {"notes": ["With 2% less and more volume (steps of 0.02 in ln V), and the shape and atoms relaxed, in the same magnetic order, the pressure changes by +2.14 and −2.00 GPa, which is a bulk modulus of 104 GPa. Each 1% of volume changes a by 0.46%, b by 0.43% and c by 0.11%.", "The integral of the spin density's size, which is 0.70 μB per atom, changes by −3.72% when squeezed and by +3.61% when stretched, so d ln m/d ln V is 1.83."]}, "run_times": {"this_property": ["r²SCAN relaxation in a fixed cell, 8 runs (12 atoms, 432 k-points, spin-polarised): from 49 s (1 step) to 2.3 min (2 steps) on 16 vCPUs (Intel Xeon), summing to 12 min."]}}